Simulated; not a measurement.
{"film": "amorphous In–Ga–Zn oxide (In:Ga:Zn = 2:1:3)", "defect": "one added H", "method": "Plane-wave PAW DFT in VASP 6.6.1, with the potentials In_d, Ga_d_GW, Zn, O and H, at 450 eV, in a periodic amorphous cell of about 72 metal atoms, made self-consistent at the one k-point (¼, ¼, ¼). Each run begins with a rough one in PBEsol, which in a charged cell gives a BRMIX warning, as it starts from neutral atoms. Every run is a single point at a structure that r²SCAN relaxed in our DFT code, in a cell that a learned potential had quenched. A defect's structure is a minimum from a search about one site. It needn't be the lowest there, nor its charge the stable one. The cell has one defect for about 100 O, and a uniform background cancels any charge. Its O are matched to the perfect film's by the least movement, which also names any vacant site, and a distance from the defect is from the nearest of that site and its H. r²SCAN and LAK are meta-GGAs, and HSE06 is a screened hybrid. A shift is a core electron's binding energy, as XPS sees it, less its element's mean in the perfect cell. An initial-state shift has no hole, and is that of the depth of r²SCAN's 1s level, for the metals too. A shift with the hole comes from the cost in total energy of taking an electron from one atom's O 1s, In 3d, Ga 2p or Zn 2p shell and out of the cell, while the valence electrons relax, without spin, and the atoms and the other core electrons are held. That cost less the 1s level's depth is set against its mean over eight O, or two atoms of that metal, drawn at random from the perfect cell, and the difference is added to the initial-state shift. A defect's cell is aligned with the perfect one on the levels of the half of the atoms that lie furthest from the defect. The atoms described are any hydroxyl's O, the nearest metal to any H on metal and, where electrons are trapped, the nearby metal or pair of metals whose spheres gain most s electrons in r²SCAN. Beside an H, those must also match the metals that hold the electrons in our DFT code. If that leaves no O or no metal, the most changed one is added, which is that within 4 Å whose 1s level the defect moves most, up or down. In, Ga and Zn count as bonded to O within 2.65, 2.35 and 2.5 Å, and to H within 2.45, 2.2 and 2.25, and H to O within 1.3.", "film's_making": "The film is modelled by 7 cubic, periodic and stoichiometric cells of 162 atoms, with no surface and no hydrogen of their own. A learned potential cooled each from a melt, at 10 K/ps from 1,900 to 700 K, at no pressure. 3 more of this film's cells were dropped for beginning to crystallise. r²SCAN relaxed the cells to zero pressure, though a cube keeps a shear stress of about 1 GPa, and aged them: it put a vacancy (neutral, and +2) or a proton at each O, or a hydride beside each metal atom, relaxed, undid that and relaxed again, and kept any form that was over 0.04 eV lower with no O–O or metal–metal bond. A wider search can still find lower ones. A sputtered or ALD film isn't made so, and its structure may differ.", "known_errors": "An initial-state shift can have the wrong sign beside a defect: in our first 450 or so defects, r²SCAN's hole added 0.4 to 1.0 eV at a hydroxyl, and took 0.3 to 1.0 eV from a metal with trapped electrons, 0.2 ± 0.1 from a hydride's metal and 0.1 ± 0.2 from an O beside a vacancy. Beside a charged defect that was alone, with no free carriers, the shifts would be roughly 0.2 eV higher for each positive charge and lower for each negative one, which can be 100% of them, and that isn't added. The few drawn atoms leave the zero of the shifts with a hole unsure by about 0.04 eV, or 8% of a shift of 0.5 eV. In five defects' cells, a cutoff of 600 eV or four k-points moved r²SCAN's shifts by at most 0.01 eV, or 2% of their mean size. Between gases, such shifts were within about 5% of those of PySCF with all electrons, though each metal had only two or three gases. No larger cell was tried, and no second code has repeated a film.", "lab_check": "Against hydroxyls' measured O 1s shifts in eight crystalline hydroxides and oxyhydroxides, r²SCAN's were 14% (0.16 eV) off on average, mostly too small, which passes our bar of 25%. LAK's and HSE06's were 12% off. In amorphous InGaZnO₄, ZnGa₂O₄ and ZnAl₂O₄, seven separations of O 1s from a metal's line, less the same in that metal's own oxide, were 92% (0.23 eV) off in r²SCAN, which misses that bar, though the sources themselves scatter by 0.1 to 0.3 eV. The shifts of metal–metal bonds in GaSe and InSe had the right sign and were 33% too small, but are too few for a test. No shift at a vacancy or a hydride was checked.", "series": "XPS shifts: added H atoms in amorphous In–Ga–Zn oxide (In:Ga:Zn = 2:1:3)", "cell": {"name": "cell 1, site 152", "atoms_with_no_defect": "In24 Ga12 Zn36 O90", "side_Å": 12.56, "film's_density_g/cm³": 6.06}, "charge": "−1", "hydrogen_is": "a hydroxyl", "atoms_within_4_Å_of_the_defect_or_described_below,_by_their_numbers_in_this_cell,_xyz_in_Å": "H 162: 0.00 0.00 0.00; O 129: -0.76 -0.66 0.09; O 135: 1.32 0.91 -0.11; O 111: -0.40 1.26 -1.99; Ga 25: -0.08 -1.36 2.03; O 90: 1.63 -1.32 1.26; Zn 39: 0.04 2.43 -0.36; Zn 56: -2.38 0.18 0.84; In 23: -1.09 -0.83 -2.14; Zn 52: 1.49 0.65 -2.02; Zn 61: 2.07 -1.63 -0.60; Ga 27: 2.28 0.56 1.44; O 152: 1.04 -1.27 -2.30; O 76: -1.67 -0.58 2.58; O 138: 1.15 0.78 2.98; O 132: -3.09 1.76 0.10; O 73: -0.26 3.33 1.30; O 136: -1.03 -3.05 1.74; O 102: -1.00 -2.98 -2.11; O 116: -3.21 -0.55 -2.11; Zn 57: 0.23 2.48 3.01; O 140: 1.60 -3.56 -0.73; Ga 24: 3.80 2.42 1.20", "about_this_form": ["A wider search in r²SCAN has since found a lower form at this site and charge.", "In r²SCAN this form's highest filled level lies over the conduction edge or within 0.3 eV of it, so in a larger cell the band may take its electrons.", "Its H is bonded as at charge +1, and metals nearby trap the two further electrons. Except in Ga-rich films with no In, such forms nearly always lie over their site's form at +1 in HSE06, even with the Fermi level at the conduction edge.", "The film doesn't go back once this defect is undone, so its changes include a lasting rearrangement."], "atoms": [{"line": "O 1s of atom 129", "is": "a hydroxyl's O", "neighbours_(and_how_many_O_each_metal_has)": "Zn at 1.97 Å (4 O), Ga at 2.18 Å (5 O), In at 2.26 Å (6 O); H at 1.009 Å", "from_the_defect_Å": 1.01, "in_the_perfect_film": "Ga at 1.92 Å (5 O), Zn at 1.94 Å (4 O), In at 2.10 Å (6 O)", "moved_from_there_Å": 0.37, "initial-state_shift_in_r²SCAN_eV": 0.37, "of_which_the_change_from_the_perfect_film_eV": 0.89, "shift_with_the_hole_eV": {"r²SCAN": 0.93, "LAK": 1.03, "HSE06": 0.91}}, {"line": "Ga 2p of atom 24", "is": "a metal with a share of the trapped electrons", "neighbours": "O at 1.85, 1.93 and 1.98 Å; nearest metal Ga at 2.41 Å", "from_the_defect_Å": 4.66, "in_the_perfect_film": "O at 1.82, 1.86, 1.87 and 1.88 Å; nearest metal Ga at 2.74 Å", "moved_from_there_Å": 0.24, "s_electrons_gained_in_r²SCAN": 0.16, "initial-state_shift_in_r²SCAN_eV": -0.02, "of_which_the_change_from_the_perfect_film_eV": -0.11, "shift_with_the_hole_eV": {"r²SCAN": -0.71, "LAK": -0.79, "HSE06": -0.82}}], "other_atoms_within_4_Å": {"columns": "the atom (and its neighbours), its distance from the defect in Å, its initial-state shift in r²SCAN, and the change in that from the perfect film, in eV", "rows": ["O 135 (GaZn2, was Ga2Zn) 1.61 -0.52 -0.92", "O 111 (In2Zn2) 2.39 -0.56 -0.26", "Ga 25 (5 O) 2.45 0.13 0.22", "O 90 (Ga2Zn2) 2.45 0.12 -0.45", "Zn 39 (5 O, was 4 O) 2.46 -0.48 -0.23", "Zn 56 (4 O) 2.53 0.03 0.25", "In 23 (6 O) 2.54 -0.19 -0.20", "Zn 52 (4 O) 2.59 0.00 0.11", "Zn 61 (4 O) 2.70 0.02 -0.03", "Ga 27 (4 O) 2.76 -0.16 -0.34", "O 152 (In2Zn2) 2.82 -0.36 -0.33", "O 76 (GaZn3) 3.13 0.05 0.32", "O 138 (InGaZn) 3.29 0.01 -0.38", "O 132 (InZn3) 3.55 -0.12 0.16", "O 73 (InZn3) 3.58 -0.20 -0.19", "O 136 (In2GaZn) 3.65 0.51 0.03", "O 102 (In3, was In4) 3.79 -0.21 -0.38", "O 116 (In2Zn, was In2Zn2) 3.88 -0.13 -0.21", "Zn 57 (4 O) 3.91 -0.12 -0.14", "O 140 (In3Zn) 3.97 0.42 0.15"]}, "initial-state_shifts_in_r²SCAN_of_the_cell's_89_O_other_than_a_hydroxyl's": {"mean_change_from_the_perfect_film_of_the_12_within_4_Å_eV": -0.21, "greatest_eV": {"here": 0.73, "at_the_same_sites_in_the_perfect_film": 0.59}, "number_over_+0.8_eV": {"here": 0, "at_the_same_sites_in_the_perfect_film": 0}}, "rough_addition_to_the_shifts_beside_the_defect_if_it_were_alone,_with_no_background_or_free_carriers,_as_a_point_charge_in_the_film's_calculated_static_permittivity_eV": -0.19, "mean_seconds_for_one_hole_on_16_vCPUs,_with_the_last_two_starting_from_r²SCAN's_orbitals": {"the start in PBEsol": 242, "r²SCAN": 488, "LAK": 504, "HSE06": 2686}, "run_times": ["r²SCAN ground state, with core levels and field gradients, in VASP, 2 runs (162 to 163 atoms): 709 to 762 s each on 16 vCPUs (AMD EPYC).", "single points with a core hole in r²SCAN, then LAK, then HSE06, in VASP, 2 runs (163 atoms): 3,054 to 4,792 s each on 16 vCPUs (Intel Xeon).", "LAK ground state, with core levels and field gradients, in VASP (163 atoms): 918 s on 16 vCPUs (Intel Xeon).", "HSE06 ground state, with core levels and field gradients, in VASP (163 atoms): 2,974 s on 16 vCPUs (Intel Xeon)."]}